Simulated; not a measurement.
{"formula": "Sr(ClO4)2·4H2O", "space_group": "P-1", "property": "orbital make-up of the electronic states", "method": {"name": "r²SCAN+rVV10, with Löwdin's projections of the states", "program": "our DFT code", "known_error": "In our tests on 61 crystals, our DFT code and VASP agreed within 0.05 eV on a centre and 1 point on a share nine times in ten, but another choice of orbitals often changes a share by 10 to 60% of itself, and typically moves a centre by 0.1 eV, or by 0.3 for an early metal's d and 0.7 for a metal's p."}, "notes": ["Our DFT code projects the states on free atoms' orbitals, made orthogonal by Löwdin's method, and our own script averages over energy, so counts and shares are approximate.", "A shell's centre is the mean energy of the middle 80% of its filled states, over all its element's atoms, and its marks are the means around their 10% and 90% points. Its count includes its share of the bonds, so a formally empty shell has one too.", "What a shell has below the lowest energy that is counted, as in the 2s bands of N, O and F, is left out, so its count can be short.", "Energies are from the valence-band top, and states are counted down to −12 eV. A shell may have gaps between its marks, so its centre is a mean and needn't be a level. Weight in a distant band can pull a mark far out, and the centre too.", "The shares of the highest filled and the lowest empty state are means over any states that are degenerate with them. Those within 0.3 eV can differ, since a flatter band nearby can outweigh that state.", "The empty d shell of Sr is projected on for the shares, and not for the counts.", "The d shell of Sr is wide enough to take in part of the neighbours' states, so its weight in the filled states can be too high.", "The remaining notes are on the crystal's structure and ground state.", "The gap in r²SCAN+rVV10 is typically 20 to 30% too narrow, by our tests."], "caution": "Some of these results are doubtful; see the notes after them.", "structure": {"cell": {"a": 7.034, "b": 7.36, "c": 9.736, "alpha": 87.54, "beta": 86.65, "gamma": 72.6}, "sites": [["Sr", "2i", 0.0423, 0.428, 0.226], ["H", "2i", 0.0817, 0.2169, 0.9696], ["H", "2i", 0.1503, 0.7315, 0.0271], ["H", "2i", 0.2305, 0.6694, 0.5197], ["H", "2i", 0.2468, 0.4527, 0.5117], ["H", "2i", 0.2704, 0.1425, 0.4686], ["H", "2i", 0.3463, 0.0417, 0.122], ["H", "2i", 0.4312, 0.2008, 0.3798], ["H", "2i", 0.4467, 0.1905, 0.0624], ["Cl", "2i", 0.1375, 0.0171, 0.7146], ["Cl", "2i", 0.4729, 0.6615, 0.2051], ["O", "2i", 0.0136, 0.0803, 0.2731], ["O", "2i", 0.0405, 0.6788, 0.0166], ["O", "2i", 0.0431, 0.2167, 0.682], ["O", "2i", 0.1859, 0.5685, 0.5636], ["O", "2i", 0.2386, 0.9962, 0.8416], ["O", "2i", 0.2924, 0.2466, 0.4116], ["O", "2i", 0.2797, 0.9365, 0.6021], ["O", "2i", 0.3235, 0.177, 0.1044], ["O", "2i", 0.3237, 0.42, 0.8464], ["O", "2i", 0.3822, 0.5102, 0.232], ["O", "2i", 0.3654, 0.7879, 0.0953], ["O", "2i", 0.4625, 0.7683, 0.326]], "relaxed_in": "r²SCAN+rVV10", "starting_structure": "a calculated one from the Materials Project"}, "values": {"filled_shells": {"H 1s": {"electrons_per_atom": 0.3, "centre_eV": -6.13, "lower_mark_eV": -7.4, "upper_mark_eV": -3.3}, "Cl 3p": {"electrons_per_atom": 1.4, "centre_eV": -7.17, "lower_mark_eV": -7.6, "upper_mark_eV": -5.2}, "O 2p": {"electrons_per_atom": 4.8, "centre_eV": -2.72, "lower_mark_eV": -7.0, "upper_mark_eV": -0.2}}, "shares_within_0.3_eV_of_the_valence_band_top_percent": {"O 2p": 99, "the rest": 1}, "shares_within_0.3_eV_of_the_conduction_band_bottom_percent": {"H 1s": 24, "O 2p": 12, "Sr 4d": 1, "Cl 3p": 1, "the rest": 62}, "shares_of_the_highest_filled_state_percent": {"O 2p": 99, "the rest": 1}, "shares_of_the_lowest_empty_state_percent": {"H 1s": 24, "O 2p": 10, "Sr 4d": 1, "the rest": 65}}, "ground_state": {"method": "r²SCAN+rVV10", "program": "our DFT code", "energy_above_hull_meV_per_atom": 34, "magnetic_order": "none"}, "notes_on_the_results": {"notes": ["The rest of the states lies in shells that aren't named, such as most elements' outer s, or in no orbital, as between the atoms. At the conduction-band bottom it is so large that the named shells are a poor description. Most metals' empty p shells aren't projected on, so their neighbours' counts and shares take in part of that weight."]}, "run_times": {"this_property": ["Our DFT code, r²SCAN+rVV10 single point with density of states, 2 runs (46 atoms, 48 k-points, 432-point k-mesh for the density of states): 1.8 to 2.0 min each on 16 vCPUs (AMD EPYC).", "Of these, the runs added for the analysis of the shells (methods run: r²SCAN+rVV10) used 32 vCPU-minutes.", "Of these, the runs added for the analysis of the band edges (methods run: r²SCAN+rVV10) used 29 vCPU-minutes.", "A calculation may also rest on runs that weren't added for it."]}}